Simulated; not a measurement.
{"formula": "Mn3Al10", "space_group": "P6_3/mmc", "property": "dilute substitutional solute", "of": {"solute": "Si"}, "method": {"name": "r²SCAN supercell, relaxed in a fixed cell and corrected for its strain", "program": "dft", "known_error": "In pure non-magnetic metals, plain r²SCAN missed 22 measured heats of solution by 0.13 eV on average and up to 0.5, 32 changes of volume by 0.6 Å³ and up to 3.8, with transition metals' the worst, and 18 bindings with a vacancy by 0.07 eV and up to 0.2, and all three heats at saturation were 0.3 to 0.7 eV too high; no compound was checked; no magnet was checked in this functional."}, "notes": ["One atom of Si took the place of one of Al or Mn in an antiferromagnetic supercell of 78 atoms that repeats every 10.9 Å, and the atoms were relaxed in the fixed cell. Each of four unlike sites was calculated.", "An element's sites are numbered in the order in which the structure lists them.", "The remaining notes are on the crystal's structure and ground state.", "r²SCAN can give a metal moments that are too large, or that the real one lacks, and can choose the wrong order."], "values": {"replaces": "Al", "site": ["Al", "2a", 0, 0, 0], "heat_of_solution_from_its_element_eV": -0.33, "chemical_potential_of_the_replaced_atom_for_that_heat_from_its_element_eV": -0.1, "heat_of_solution_at_saturation_eV": 0.04, "change_of_volume_Å3_per_solute_atom": -5.7}, "structure": {"cell": {"a": 7.517, "c": 7.864}, "sites": [["Mn", "6h", 0.1173, 0.2346, 0.25], ["Al", "2a", 0, 0, 0], ["Al", "6h", 0.4574, 0.9148, 0.25], ["Al", "12k", 0.2041, 0.4082, 0.5632]], "relaxed_in": "r²SCAN", "starting_structure": "a calculated one from the Materials Project"}, "ground_state": {"method": "r²SCAN", "program": "dft", "energy_above_hull_meV_per_atom": 0, "magnetic_order": "antiferromagnetic"}, "notes_on_the_results": {"notes": ["Its heat of solution on Al1 is −0.33 eV, counted from Si (space group Fd-3m), so dissolving it gives off heat. That is for the growth of the host that favours the solute most, with a chemical potential, counted from the element at 0 K, of −0.10 eV for Al, in equilibrium with solid Mn₃Al₅ from Alexandria. The heat would be 0.05 eV on Al2, 0.53 eV on Al3 and 0.87 eV on Mn, in the growth that favours each. So those differences needn't be site preferences. The Si prefers the site of Al1 to that of Mn by 1.55 eV where the host is grown poorest in Al, and the site of Al1 to that of Mn by 1.10 eV where it is poorest in Mn. At saturation the heat on Al1 is 0.04 eV, with chemical potentials, counted from the elements at 0 K, of −0.27 eV for Si and 0.00 eV for Al, in equilibrium with solid Mn₃Al₉Si from the Materials Project. The higher the heat at saturation, the less dissolves.", "With the Si on Al1, relaxing moves the nearest atoms: 6 Mn by 0.05 Å inwards; 6 Al by under 0.01 Å. The Si stays on the site, and as nearest neighbours has 6 Mn at 2.44 Å and 6 Al at 2.70 Å. By the cell's stress and the host's bulk modulus, each atom of Si would shrink the crystal by 5.7 Å³, or 38% of a mean atom's volume. The Si has next to no moment.", "On Al2 the Si would change the volume by −4.1 Å³, and has 2 Mn at 2.34 Å and 6 Al at 2.74 to 2.87 Å. On Al3 it would change the volume by −2.6 Å³, and has 10 Al at 2.60 to 3.03 Å and 3 Mn at 2.61 Å. On Mn it would change the volume by +1.3 Å³, and has 2 Mn at 2.48 Å and 10 Al at 2.48 to 2.84 Å.", "No site between the atoms was calculated. Each cell was relaxed again after the Si had been pushed 0.3 Å off its place, so that no symmetry could hold it. That gained no more than 0.02 eV. A lower form may still have been missed. Zero-point motion and the entropy of vibrations are left out."]}, "run_times": {"this_property": ["Choice of a supercell: 2 s on 16 vCPUs (AMD EPYC).", "r²SCAN single point (26 atoms, 525 k-points, spin-polarised): 10 s on one H100 GPU.", "r²SCAN single point, 6 runs (spin-polarised): from 2.6 min (26 atoms, 525 k-points) to 7.9 min (78 atoms, 175 k-points) on 16 vCPUs (AMD EPYC), summing to 27 min.", "r²SCAN relaxation in a fixed cell, 12 runs (78 atoms, 3×3×3 k-mesh, spin-polarised): from 60 s (4 steps) to 2.8 min (5 steps) on 16 vCPUs (AMD EPYC), summing to 24 min.", "Together these used 14 vCPU-hours and 10 s of an H100.", "Its runs, timed or not, include those on the perfect crystal, but not any shared ones behind its elements' energies and its competing phases."]}}